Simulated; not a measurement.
{"title": "N (adatom) + Ge (top layer) → N (top layer) + Ge (adatom), on Si(001)-2×1, with its top layer of Ge, with its path", "sort": "an adatom's exchange into the top layer", "process": "epitaxy on Si from the vapour, or its doping, pretreatment or contamination", "equation": "N (adatom) + Ge (top layer) → N (top layer) + Ge (adatom)", "surface": "Si(001)-2×1, with its top layer of Ge: rows of dimers, eight to a cell. It is clean. Before the step it holds one adatom, in the lowest place that was found outside the top layer. The displaced atom ends wherever the lowest path that was found leaves it, which needn't be its own lowest place.", "series": [{"series": "an adatom's exchange into the top layer, as the dopant changes (crystal: Si; face: (001)-2×1; cover: none; top layers: with its top layer of Ge)", "what_changes": "the dopant", "here": "N"}, {"series": "an adatom's exchange into the top layer, as the top layers change (dopant: N; crystal: Si; face: (001)-2×1; cover: none)", "what_changes": "the top layers", "here": "with its top layer of Ge"}], "method": {"slab": "The slab has 7 atomic layers, and was built at the bulk's r²SCAN+rVV10 lattice constants. Its lowest two layers are held, as is the underside's ending of H. The top's reconstruction and cover were chosen, and weren't tested against others. For this record DFT relaxed all but the 64 held atoms of the slab's 145 (Ge₁₆Si₉₆NH₃₂), in a periodic cell of 15.37 by 15.37 Å at 90° (2.36 nm²) that is 22.5 Å high.", "dft": "Plane-wave PAW DFT in our DFT code, with a cutoff of 510 eV (around which the plane waves fade out), the single k-point (0.25, 0.25), Gaussian smearing of 0.02 eV and a dipole correction. Structures were converged on r²SCAN+rVV10's own forces, to 0.03 eV/Å unless a doubt says otherwise, by our optimiser, in which a learned potential only chooses the next point. Each energy is then a single point with a search for lower electronic states, magnetic ones included. The values in HSE06-D3(BJ), rev-vdW-DF2 and RPBE are such single points on r²SCAN+rVV10's structures, and not those methods' own minima or saddles. RPBE has no dispersion term, so can put a state that dispersion binds, as it does a large adsorbed molecule, far too high.", "search": "Paths were searched with the potential PET-MAD (PET-MAD-S 1.6, learned from r²SCAN without spin), with D3(BJ) added. It relaxed 28 chains of images to 7 given ends, and found 27 paths, repeats included. DFT's path ran on past the finished exchange, to an end that was little or no lower, and that tail is left out. 4 of the lowest paths were then tried in DFT. The record gives one that runs downhill from the gas if there is one, and otherwise the lowest, preferring those without side reactions. Each saddle has a negative curvature in DFT, and was followed down on both sides. A lower path, or another reaction altogether, may exist.", "zero_point_terms": "They are harmonic, from the vibrations of 6 atoms at and around the reacting bonds, with all the others held. Each is for r²SCAN+rVV10's own states, and needn't suit a method whose value is between others.", "warnings": "The optimiser's points go through the program's interface for dynamics, which can warn of a trajectory's energy whenever the search jumps to an unrelated structure. A real change of electronic state at a given structure shows against its single point, and is then listed as a doubt."}, "known_errors": ["This sort of step hasn't been checked against measurements. Where 17 of our saddles' energies from the gas were set against experiments, mostly for small molecules on silicon and metals, r²SCAN+rVV10 was off by 0.38 eV on average (70% of their mean size), and too low in 16. On the same structures the error was 0.30 eV (55%) in rev-vdW-DF2, 0.28 eV (51%) in RPBE.", "In 94 random steps of this kind, a second search with two to four times the tries found a path more than 0.1 eV lower, or one with no barrier, in 6, where barriers averaged 1.0 eV. Six slower ones hadn't ended, and neither search can find a mechanism that wasn't among its routes.", "On our structures, mostly of non-metals, VASP's single points repeated 133 of r²SCAN+rVV10's barriers to 0.008 eV on average (1% of their mean size), and 159 reaction energies to 0.012 eV (1%). A finer k-mesh moved such values by under 0.01 eV on average (under 1%), and by 0.17 eV at most.", "Energies are electronic ones, extrapolated to no smearing, with no zero-point, thermal or entropy terms and no spin–orbit coupling. They hold for this slab and coverage, and the slab's size wasn't varied for this case."], "reacting_bonds": {"site_and_mechanism": "the N adatom takes a top Ge atom's place, and pushes it out onto the surface"}, "outcome": "Three saddles were found on the path.", "values": [{"quantity": "barrier"}, {"quantity": "reverse barrier"}, {"quantity": "reaction energy"}, {"quantity": "reaction energy to the lowest product found"}], "notes": ["HSE06-D3(BJ)'s values are less sure, since the program warned of saddle 3 and the path's end (dispersion reference change)."], "states": {"about": "All of these are r²SCAN+rVV10's, unless a key names another method. An atom's number is its place in the cell, and a bonded neighbour is any atom within about 1.3 times the sum of the covalent radii, which at a saddle can be a mere contact. Energies count from the surface before the step, with any arriving gas far away. An imaginary wavenumber is from DFT's curvature along a direction that the optimiser's model gave, so its size is a lower limit. Bader's charges are left out where their basins were doubtful, and on a slab with covalent bonds between like atoms, where their signs can mislead. Löwdin's are on another scale, and are too positive by the electrons that their orbitals miss, as their mean shows. Atoms' moments are Hirshfeld's. A slab's gap and edges are those of the whole thin slab at its k-points, surface states and underside included, so they aren't the material's own. Those points omit Γ, so they can overstate even the slab's gap, and serve only to compare states. The dipole is the whole cell's, and is positive where its positive end is on top.", "in_order": [{"state": "the surface before the step", "is": "a minimum", "energy_eV": 0.0, "bonded_neighbours_Å": {"N145": "Si24 1.75, Ge8 1.91, Ge12 1.93", "Ge8": "N145 1.91, Ge7 2.47, Si20 2.56"}, "loewdin_charges_e": {"N145": -0.77, "Ge8": 0.44, "mean of all atoms": 0.04}, "moments_muB": {"cell": 1.0, "Si24": 0.18, "Ge12": 0.14, "Ge8": 0.11}, "gap_eV": {"r²SCAN+rVV10": 0.36, "HSE06-D3(BJ)": 0.59}, "band_edges_from_the_vacuum_eV": {"r²SCAN+rVV10": {"highest_filled": -5.16, "lowest_empty": -4.81}, "HSE06-D3(BJ)": {"highest_filled": -5.21, "lowest_empty": -4.62}}, "dipole_e_Å": -0.12}, {"state": "the path's start", "is": "a minimum", "energy_eV": 0.0}, {"state": "saddle 1", "is": "a saddle", "energy_eV": 0.33, "imaginary_wavenumber_per_cm": 129, "bonded_neighbours_Å": {"N145": "Si24 1.71, Ge8 1.81", "Ge8": "N145 1.81, Ge7 2.46, Si20 2.52"}, "loewdin_charges_e": {"N145": -0.78, "Ge8": 0.55, "mean of all atoms": 0.04}, "moments_muB": {"cell": 1.0, "Ge12": 0.14, "Si24": 0.13, "N145": 0.13}, "gap_eV": {"r²SCAN+rVV10": 0.28, "HSE06-D3(BJ)": 0.59}, "dipole_e_Å": -0.17, "other_bonds_since_the_reactants": "Ge12–N145 parted"}, {"state": "intermediate 1", "is": "a minimum", "energy_eV": 0.17, "other_bonds_since_the_reactants": "Ge12–N145 parted"}, {"state": "saddle 2", "is": "a saddle", "energy_eV": 0.26, "imaginary_wavenumber_per_cm": 147, "bonded_neighbours_Å": {"N145": "Si24 1.70, Ge8 1.77", "Ge8": "N145 1.77, Si20 2.49, Ge7 2.49"}, "loewdin_charges_e": {"N145": -0.78, "Ge8": 0.56, "mean of all atoms": 0.04}, "moments_muB": {"cell": 1.0, "N145": 0.23}, "gap_eV": {"r²SCAN+rVV10": 0.36, "HSE06-D3(BJ)": 0.69}, "dipole_e_Å": -0.11, "other_bonds_since_the_reactants": "Ge12–N145 parted"}, {"state": "intermediate 2", "is": "a minimum", "energy_eV": -0.78, "bonded_neighbours_Å": {"N145": "Si24 1.77, Si20 1.78, Ge8 1.92", "Ge8": "N145 1.92, Ge7 2.48, Si19 2.82"}, "loewdin_charges_e": {"N145": -0.85, "Ge8": 0.43, "mean of all atoms": 0.04}, "moments_muB": {"cell": 1.0, "Ge8": 0.35, "Ge7": 0.19}, "gap_eV": {"r²SCAN+rVV10": 0.55, "HSE06-D3(BJ)": 0.86}, "dipole_e_Å": -0.07, "other_bonds_since_the_reactants": "Ge8–Si19 and Si20–N145 formed, and Ge12–N145 parted"}, {"state": "saddle 3", "is": "a saddle", "energy_eV": -0.73, "imaginary_wavenumber_per_cm": 75, "bonded_neighbours_Å": {"N145": "Si24 1.77, Si20 1.77, Ge8 1.92", "Ge8": "N145 1.92, Ge7 2.55"}, "loewdin_charges_e": {"N145": -0.85, "Ge8": 0.45, "mean of all atoms": 0.04}, "moments_muB": {"cell": 1.0, "Ge7": 0.29, "Ge8": 0.29}, "gap_eV": {"r²SCAN+rVV10": 0.5, "HSE06-D3(BJ)": 0.84}, "dipole_e_Å": -0.07, "other_bonds_since_the_reactants": "Si20–N145 formed, and Ge12–N145 parted"}, {"state": "the path's end", "is": "a minimum", "energy_eV": -0.93, "bonded_neighbours_Å": {"N145": "Si20 1.75, Si24 1.76, Ge8 1.96", "Ge8": "N145 1.96, Ge7 2.54, Ge4 3.02"}, "loewdin_charges_e": {"N145": -0.85, "Ge8": 0.37, "mean of all atoms": 0.04}, "moments_muB": {"cell": 1.0, "Ge7": 0.56}, "gap_eV": {"r²SCAN+rVV10": 0.53, "HSE06-D3(BJ)": 0.89}, "dipole_e_Å": -0.06, "other_bonds_since_the_reactants": "Ge4–Ge8 and Si20–N145 formed, and Ge12–N145 parted"}]}, "structures": {"about": "Positions in Å of the reacting groups and the atoms that hold them, with the vacuum along +z. The slab is periodic in its plane, so two bonded atoms may be printed a cell apart. The minima and saddles are r²SCAN+rVV10's.", "the path's start": "Ge4 10.52 0.04 14.65; Ge7 7.81 3.89 15.40; Ge8 10.25 4.08 15.06; Ge12 10.34 7.49 15.03; Si20 11.42 2.16 13.83; Si24 11.51 5.82 13.41; N145 11.18 5.75 15.13", "saddle 1": "Ge4 10.48 0.00 14.62; Ge7 7.80 3.81 15.42; Ge8 10.23 3.89 15.09; Ge12 10.38 7.70 14.68; Si20 11.39 2.05 13.81; Si24 11.52 5.87 13.58; N145 11.30 5.35 15.20", "saddle 2": "Ge4 10.46 -0.14 14.58; Ge7 7.57 3.78 15.38; Ge8 10.02 3.41 15.15; Ge12 10.55 7.68 14.64; Si20 11.37 1.88 13.73; Si24 11.53 5.71 13.71; N145 11.47 4.33 14.70", "saddle 3": "Ge4 10.52 0.25 14.68; Ge7 7.59 3.88 15.37; Ge8 10.00 3.15 15.75; Ge12 10.54 7.47 14.69; Si20 11.49 2.24 13.58; Si24 11.42 5.40 13.74; N145 11.21 3.78 14.41", "the path's end": "Ge4 10.52 0.34 14.72; Ge7 8.08 3.79 15.18; Ge8 10.39 3.10 15.96; Ge12 10.56 7.48 14.70; Si20 11.51 2.27 13.56; Si24 11.46 5.41 13.74; N145 11.35 3.79 14.40"}, "run_times": ["relaxations with the learned potential PET-MAD and D3(BJ), 5 runs (145 atoms): 52 to 303 s each on 8 vCPUs (Intel Xeon).", "r²SCAN+rVV10 relaxation in our DFT code, with the learned potential PET-MAD choosing the steps, 5 runs (145 atoms): 231 to 478 s each on 16 vCPUs (AMD EPYC, Intel Xeon 6975P-C).", "r²SCAN+rVV10 single point in our DFT code, with a search for lower electronic states, 12 runs (145 atoms): 179 to 545 s each on 16 vCPUs (AMD EPYC, AMD EPYC 9755, Intel Xeon).", "search for the step's paths with the learned potential PET-MAD and D3(BJ) (145 atoms): 3,279 s on 16 vCPUs (Intel Xeon).", "r²SCAN+rVV10 search for saddles and their ends in our DFT code, with the learned potential PET-MAD choosing the steps (145 atoms): 13,886 s on 16 vCPUs (AMD EPYC).", "rev-vdW-DF2 single point in our DFT code, with a search for lower electronic states, 2 runs (145 atoms): 166 to 262 s each on 16 vCPUs (AMD EPYC, AMD EPYC 9755).", "RPBE single point in our DFT code, with a search for lower electronic states, 2 runs (145 atoms): 171 to 188 s each on 16 vCPUs (AMD EPYC, AMD EPYC 9755).", "HSE06-D3(BJ) single point in our DFT code, with a search for lower electronic states (145 atoms): 21 s on one H100.", "HSE06-D3(BJ) single point in our DFT code, with a search for lower electronic states (145 atoms): 22 s on one H200.", "rev-vdW-DF2 single points on 5 structures in our DFT code, with a search for lower electronic states (145 atoms): 1,071 s on 16 vCPUs (AMD EPYC).", "RPBE single points on 5 structures in our DFT code, with a search for lower electronic states (145 atoms): 960 s on 16 vCPUs (AMD EPYC).", "HSE06-D3(BJ) single points on 5 structures in our DFT code, with a search for lower electronic states (145 atoms): 110 s on one H200.", "r²SCAN+rVV10 force constants by finite differences in our DFT code, 6 runs (145 atoms): 1,145 to 1,423 s each on 16 vCPUs (AMD EPYC, Intel Xeon)."]}